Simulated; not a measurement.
{"step": "CCCHCHCHCHCHO* → CHCHCHCHCHCC* + O*", "face": "Cu(111)", "about": "Part of a network of reactions for the thermal atomic layer deposition of Cu on itself. The slab was cut from the crystal at rev-vdW-DF2's lattice (a = 3.608 Å), and is 6.2 Å thick, with its lowest 50% of atoms held. In rev-vdW-DF2's tests of this slab with Cl, CO and an adatom, a finer k-mesh than the energies' moved an energy of adsorption by up to 0.02 eV (1.4%), a wider cell (where the site was the same) by 0.03 eV (2.2%), and more held layers by 0.04 eV (3.0%), where the percentages are of those energies' mean size.", "method": "Plane-wave PAW DFT in our DFT code. rev-vdW-DF2 made the structures and vibrations, from starts that learned potentials proposed, and r²SCAN+rVV10, optB88-vdW and RPBE are single points on those structures. optB88-vdW is close kin to rev-vdW-DF2, so their agreement shows little, and RPBE has no dispersion, so it binds large fragments too weakly. A star marks what is adsorbed. Each fragment is alone in its cell on a clean face, where a film that grows is crowded and rough. Energies are electronic, with no zero-point energy unless they say so. The slab is Cu64, with its lowest 32 atoms held, in a cell of 0.90 nm² by 25 Å, with a dipole correction. Its k-mesh is 2×2 shifted for structures and 4×4 shifted for energies, which are extrapolated from a Gaussian smearing of 0.2 eV. Each energy had a search for lower electronic states. rev-vdW-DF2's also tested for a magnet, and the other methods have spin only where it found one. Wavenumbers are with the slab held still, so by the reduced mass the stretch of a bond to one of its atoms is too low, by up to about half where that atom is much the lighter. Reactants and products are each at their lowest found, and apart, from runs that aren't among those timed here. Atoms count as bonded within 1.22 times the sum of their covalent radii plus 0.1 Å, and hollows of different stacking aren't told apart.", "search": "The learned potential PET-MAD began 18 scans and 40 guesses with the bonds half made, and refined the lowest, which it also tried at 24 other places. Another learned potential climbed from 32 copies of the lowest tops. DFT tried 4 of the lowest paths, and a lower one may exist. Moves between sites and conformers are taken to be faster than the step. One calculator jumped between all these structures, which is the likely cause of any warning on its trajectory's energy.", "known_errors": ["Against 15 barriers of small molecules on Ru, Rh, Ir and NiAl, derived from measurements (three are those of functionals that match molecular beams, one of them RPBE), the mean absolute error was 0.41 eV (46% of the mean size) in rev-vdW-DF2, 0.50 (55%) in r²SCAN+rVV10, 0.35 (39%) in optB88-vdW and 0.16 (18%) in RPBE. On average rev-vdW-DF2 put the 7 from the gas 0.56 eV (77%) too low, the 5 splittings on the surface 0.29 eV (31%) too low and the 3 recombinations 0.28 eV (22%) too high. In rev-vdW-DF2, 29 differences between them of over 0.2 eV (0.87 on average) were 58% off, and 86% had the right sign. So rev-vdW-DF2 missed our pass mark (0.2 eV and 25%, with differences under 50% off and 85% right in sign). RPBE met it. Trends between faces are barely tested. No measured case had a halogen, a precursor or a large ligand, or was on Mo or a silicide.", "A random 162 steps were searched again on PET-MAD alone, about three times as hard and from another seed. In rev-vdW-DF2 its top was over 0.1 eV lower (about 14% of a typical barrier) in 24, and that much higher in 11. Only 10 of the lower ones were converged saddles that lead to the products, and those were at most 0.5 eV lower.", "As a test of the program alone, VASP made r²SCAN+rVV10 single points on the same structures for 1099 steps of smaller fragments without spin. Its barriers differed from our DFT code's by a mean 0.004 eV (0.6% of their mean size), and by at most 0.03."], "outcome": "The top is a saddle that was converged on DFT's forces, with a negative curvature along its mode. DFT relaxations from its two sides gave the structures before and after it. Those could stop at 0.05 eV/Å, so either may be a shelf and no true minimum.", "top_above_the_reactants_eV": {"rev-vdW-DF2": 1.79, "r²SCAN+rVV10": 2.07, "optB88-vdW": 1.66, "RPBE": 1.32, "range": "0.75 eV, 44% of their mean size (0.41 eV without RPBE)"}, "reaction_energy_eV": {"rev-vdW-DF2": 0.89, "r²SCAN+rVV10": 0.9, "optB88-vdW": 0.81, "RPBE": 0.59, "range": "0.31 eV, 39% of their mean size (0.09 eV without RPBE)", "signs": "agree"}, "rates": {"about": "By transition-state theory, at kT/h over the highest in free energy of the top and the two sides, with no tunnelling, diffusion or count of equivalent paths. Where two fragments meet, a constant is per site, and is to be multiplied by both coverages. The adsorbate's atoms vibrate harmonically on a rigid slab, with imaginary modes and those under 50 cm⁻¹ raised to that, which understates the entropy of what is loosely bound.", "°C": [200, 300, 400], "forward": {"rev-vdW-DF2_zero_point_change_to_the_top_eV": -0.06, "rev-vdW-DF2_prefactor_over_the_top_at_300_°C_per_s": "1.2e+13", "log10_rate_constant_per_s": {"rev-vdW-DF2": [-5.4, -2.1, 0.2], "r²SCAN+rVV10": [-8.4, -4.6, -1.9], "optB88-vdW": [-4.0, -0.9, 1.2], "RPBE": [-0.4, 2.0, 3.7], "range": [8.0, 6.6, 5.6], "range_without_RPBE": [4.4, 3.7, 3.1]}}, "backward": {"rev-vdW-DF2_zero_point_change_to_the_top_eV": 0.0, "rev-vdW-DF2_prefactor_over_the_top_at_300_°C_per_s": "8.7e+12", "log10_rate_constant_per_s": {"rev-vdW-DF2": [3.3, 5.0, 6.2], "r²SCAN+rVV10": [0.4, 2.6, 4.2], "optB88-vdW": [3.9, 5.5, 6.6], "RPBE": [5.2, 6.6, 7.5], "range": [4.8, 4.0, 3.3], "range_without_RPBE": [3.5, 2.9, 2.4]}}}, "in_rev-vdW-DF2": {"apart": {"CCCHCHCHCHCHO*": "C to 3 Cu; C to 2 Cu; C to 1 Cu (×4); O to 2 Cu", "CHCHCHCHCHCC*": "C to 3 Cu (×2)", "O*": "O to 3 Cu"}, "along_the_path": {"before": {"eV_against_the_top_on_the_structures_mesh": -1.64, "parting_C11–O13_Å": 1.31, "bonded": "C to 3 Cu; O to 2 Cu"}, "top": {"eV_against_the_top_on_the_structures_mesh": 0.0, "parting_C11–O13_Å": 1.96, "bonded": "C to 3 Cu; C to 1 Cu; O to 3 Cu"}, "after": {"eV_against_the_top_on_the_structures_mesh": -0.67, "parting_C11–O13_Å": 2.98, "bonded": "C to 3 Cu; C to 2 Cu; O to 3 Cu"}}, "at_the_top": {"bonds_to_the_slab_Å": {"C1–Cu(s)": [1.97, 2.04, 2.05], "C11–Cu(s)": [1.96], "O13–Cu(s)": [1.94, 1.96, 2.0]}, "own_bonds_Å": {"C1–C2": 1.26, "C2–C3": 1.38, "C3–C5": 1.39, "C5–C7": 1.41, "C7–C9": 1.38, "C9–C11": 1.42}, "bader_charge_e": -1.41, "bader_charges_e": {"C1": -0.32, "C2": -0.31, "C3": 0.06, "C5": 0.01, "C7": -0.02, "C9": 0.01, "C11": -0.13, "O13": -0.87}, "work_function_eV": {"clean": 5.02, "with_it": 4.22}, "d_band_centre_of_the_bonded_atoms_when_clean_eV": -2.44, "largest_move_of_a_slab_atom_Å": 0.13, "wavenumbers_cm-1": "346i 55 90 144 181 200 212 254 264 281 315 343 357 401 445 483 547 686 732 817 862 890 933 978 1081 1130 1159 1221 1237 1263 1387 1467 1507 1892 2881 2996 3023 3044 3066", "structure_Å": "C1 0.00 0.00 1.42; C2 0.03 -0.49 2.58; C3 0.01 -1.13 3.80; H4 -0.22 -0.52 4.68; C5 0.21 -2.50 3.97; H6 0.11 -2.90 4.98; C7 0.48 -3.38 2.92; H8 0.69 -2.93 1.93; C9 0.50 -4.76 2.98; H10 0.31 -5.23 3.96; C11 0.68 -5.65 1.89; H12 0.60 -6.71 2.16; O13 2.52 -5.95 1.30; Cu(s) -1.31 -0.77 0.04; Cu(s) 1.30 -0.75 0.03; Cu(s) 0.04 1.46 0.09; Cu(s) 1.18 -5.11 0.07; Cu(s) 2.52 -7.44 0.05; Cu(s) 3.85 -5.12 0.11"}}, "run_times": ["a search for a fragment's poses with the learned potential PET-MAD (77 atoms): 962 s on 16 vCPUs (Intel Xeon).", "a search for a step's saddles with the learned potential PET-MAD (77 atoms): 1,285 s on 16 vCPUs (AMD EPYC).", "rev-vdW-DF2 search for a saddle and its ends in our DFT code, with the learned potential PET-MAD choosing the steps, 2 runs (77 atoms): 931 to 1,597 s each on 16 vCPUs (Intel Xeon).", "rev-vdW-DF2 relaxation of a slab in our DFT code (64 atoms): 33 s on 16 vCPUs (AMD EPYC).", "rev-vdW-DF2 single point on a slab in our DFT code, with a search for lower electronic states, 3 runs (64 to 77 atoms): 22 to 491 s each on 16 vCPUs (AMD EPYC, Intel Xeon).", "r²SCAN+rVV10 single point on a slab in our DFT code, with a search for lower electronic states, 2 runs (64 to 77 atoms): 210 to 636 s each on 16 vCPUs (AMD EPYC, Intel Xeon).", "optB88-vdW single point on a slab in our DFT code, with a search for lower electronic states, 2 runs (64 to 77 atoms): 73 to 117 s each on 16 vCPUs (AMD EPYC, Intel Xeon).", "RPBE single point on a slab in our DFT code, with a search for lower electronic states, 2 runs (64 to 77 atoms): 50 to 57 s each on 16 vCPUs (AMD EPYC).", "searches for saddles and their ends with a learned potential, and not DFT (77 atoms): 21 s on one shared H100.", "rev-vdW-DF2 force constants of an adsorbate by finite differences in our DFT code, 3 runs (77 atoms): 441 to 683 s each on 16 vCPUs (AMD EPYC, Intel Xeon)."]}